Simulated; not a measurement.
{"formula": "BiVO4", "space_group": "I4_1/a", "property": "electric field gradients and quadrupole couplings", "method": {"name": "r²SCAN", "program": "dft", "known_error": "In our tests on 74 crystals, 83 quadrupole couplings of various elements lay typically 10% from the measured ones, and within 25% four times in five, though small ones can be far off."}, "notes": ["The gradients are for atoms at rest. Vzz is the tensor's principal value of largest size. A coupling is the size of eQVzz/h, for the isotope's tabulated quadrupole moment Q (Stone, IAEA, INDC(NDS)-0833, 2021, and for Bi arXiv:2503.19488). The gradients are calculated with harder PAW data than usual, which can change the gradients at elements other than Bi by about a tenth.", "Spin–orbit coupling is left out, which can move the gradients at and beside Bi. In our tests it moved some heavy elements' by next to nothing, and Bi's in Bi₂Se₃ by over half.", "The remaining notes are on the crystal's structure and ground state.", "With spin–orbit coupling a gap in r²SCAN is usually too narrow, so it needn't be nearer the real one than the gap without."], "structure": {"origin_choice": 2, "cell": {"a": 5.121, "c": 11.621}, "sites": [["Bi", "4a", 0, 0.25, 0.125], ["V", "4b", 0, 0.25, 0.625], ["O", "16f", 0.1391, 0.0011, 0.7037]], "relaxed_in": "r²SCAN", "starting_structure": "a measured one from the Crystallography Open Database"}, "values": {"sites": {"Bi": {"Vzz_1e21_V_per_m2": 0.77, "asymmetry": 0.01, "Vzz_axis": "along c", "isotope": "209Bi", "quadrupole_coupling_size_MHz": 7.88, "highest_NQR_line_MHz": 1.31}, "V": {"Vzz_1e21_V_per_m2": 4.23, "asymmetry": 0.0, "isotope": "51V", "quadrupole_coupling_size_MHz": 5.32, "highest_NQR_line_MHz": 1.14}, "O": {"Vzz_1e21_V_per_m2": -4.0, "asymmetry": 0.45, "isotope": "17O", "quadrupole_coupling_size_MHz": 2.48, "highest_NQR_line_MHz": 0.717}}}, "measured": ["The measured quadrupole coupling of its V atoms is 4.97 MHz, for ⁵¹V, by solid-state nuclear magnetic resonance, on a polycrystal, for the crystal whose published structure has space group C2/c (Yang et al., Nature Communications, 2018).", "The measured asymmetry of the field gradient of its V atoms is 0.38, by solid-state ⁵¹V NMR, on a polycrystal, for the crystal whose published structure has space group C2/c (Yang et al., Nature Communications, 2018)."], "ground_state": {"method": "r²SCAN", "program": "dft", "energy_above_hull_meV_per_atom": 0, "magnetic_order": "none"}, "notes_on_the_results": {"notes": ["By Löwdin's projections, Bi's p orbital along the axis of Vzz holds 0.49 electrons, and the two across it 0.48 each on average. These counts move charge from anions to cations, so they compare only between sites with like neighbours, and to about 0.03 electron. So small an imbalance says little about the gradient.", "The remaining notes are on the crystal's structure and ground state.", "The crystal's relaxation began in space group C2/c with 12 atoms in the primitive cell, and ended within 0.03 Å of the higher symmetry of space group I4_1/a.", "Without spin–orbit coupling, a wide gap in r²SCAN of an oxide of Bi is typically within about 10% of the measured edge of absorption."]}, "run_times": {"this_property": ["r²SCAN single point with electric field gradients (12 atoms, 256 k-points, 800 eV cutoff): 17 s on 4 vCPUs (AMD EPYC).", "r²SCAN single point (12 atoms, 256 k-points): 12 s on 4 vCPUs (AMD EPYC).", "Together these used 1.9 vCPU-minutes."]}}